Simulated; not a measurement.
{"material": "KBi2", "space_group": "Fd-3m (227)", "method": "Plane-wave PAW DFT in our DFT code, on a perfect, fully ordered crystal, which may really be disordered, or stable only at another pressure or temperature. The main method, r²SCAN, relaxed it at 0 K within its space group, and searched its primitive cell for a lower electronic or magnetic state. Its Fermi surface is in r²SCAN, PBEsol, LAK (the meta-GGA of Lebeda, Aschebrock and Kümmel), HSE06 and r²SCAN with spin–orbit coupling, all from that structure and any moments, with no further search. Spin–orbit coupling is left out unless it's named. The interpolated bands were cut into sheets at a row of energies, for a thermal mean at 295 K, and Chambers's formula was summed over the electrons' semiclassical orbits on them, without magnetic breakdown. Except in any section on phonons, the scattering isn't calculated. Every state is assumed to have either the same mean free path λ or the same relaxation time, whose size then cancels from the weak-field Hall coefficient. In r²SCAN, PBEsol, LAK, HSE06 and r²SCAN with spin–orbit coupling the sheets are the program's coarser ones, since the run with the usual ones failed. The Hall tensors for assumed scattering in r²SCAN, PBEsol, LAK, HSE06 and r²SCAN with spin–orbit coupling, at 295 K, and any bands' parts of them, come instead from further runs, in which our own code summed the weak-field limit of Chambers's formula over the sheets' triangles, with no orbits. Those sheets were cut at the usual accuracy, though in r²SCAN, PBEsol, LAK, HSE06 and r²SCAN with spin–orbit coupling without the program's optional refinement.", "definitions": "The Hall tensor R is that of E = (R B) × J, and is negative for electrons. Its mean is a third of its trace. The Hall density is 1/|eR|, from that mean, and counts the carriers only for a single round pocket. ρλ is the resistivity times an equal path, and its mean is that of the mean conductivity. The Hall mobility is the size of the mean R over the mean resistivity, so in an anisotropic metal it mixes directions. It's left out where the anisotropy is extreme, or puts it above the mobility for every choice of axes. The ballistic conductance is per area of the named plane. x lies along a, y in the plane of a and b, and z at right angles to both.", "tests": "Our tests, as shares of a Hall tensor's largest component (or of 0.5e-10 m³/C, if that is more), for assumed scattering: in the main method, finer meshes and sheets moved about 4,000 metals' tensors at 0 K by a median 0.3%, about one in 100 by over 10%, and the worst by 56%. Our own sum over the triangles stands in for the orbits where the usual sheets failed, where ρλ differs over tenfold between directions, or where the tensors at 0 and 295 K lie very far apart. In PBEsol, VASP with BoltzTraP2 repeated 131 cells of up to 8 atoms within a median 2.5% for equal paths and 5% for equal times, though a tenth were over about 20% off, and the worst 73%. The finer settings moved the mean transverse magnetoresistance at 100 T nm by a median 0.3% of itself and up to 20%, where it's over 0.001%. HSE06's k-mesh is twice as coarse as the others', and neither it nor the phonons' meshes were tested.", "lab_check": "Our Hall coefficients missed their lab check, which was fixed beforehand for equal paths. In 15 nonmagnetic compounds at room temperature, two of them silicides and none an aluminide, the main method's differed from the measured ones by a median 59%, with one sign wrong, and 5 of 14 elements' signs were wrong too. For equal times the compounds' differed by 57%, with no sign wrong. With the phonons' own scattering they differed by 39%, with no sign wrong, in the 14 that gave a value. Most of the measurements are of films or were read off figures, and three doubtful ones were left out. Other studies of three of our worst misses, which we looked for only afterwards, differ from those used by up to tenfold and lie nearer to ours, so these figures may overstate our errors up to twofold.", "series": ["Crystals in Fd-3m with 4 Bi and 2 X in the primitive cell: Hall coefficients"], "doubts": ["Dispersion may matter to its structure, and was left out, so any weakly bound layers or chains may lie too far apart.", "Some of these results are doubtful; see the notes after them."], "with_the_phonons'_scattering": "Its phonons weren't calculated, so its stability is unchecked too.", "Hall_coefficient_at_295_K_for_assumed_scattering_1e-10_m3_C": {"r²SCAN": {"equal_mean_free_paths": -0.612, "equal_relaxation_times": -0.841}, "PBEsol": {"equal_mean_free_paths": -0.734, "equal_relaxation_times": -0.509}, "LAK": {"equal_mean_free_paths": -0.603, "equal_relaxation_times": -0.83}, "HSE06": {"equal_mean_free_paths": -0.645, "equal_relaxation_times": -0.731}, "r²SCAN with spin–orbit coupling": {"equal_mean_free_paths": -3.15, "equal_relaxation_times": -1.06}}, "its_mean_for_equal_paths": {"sign": "All 5 methods with a value have it negative, though they share that assumption.", "range_across_methods_1e-10_m3_C": 2.55, "as_percent_of_their_mean_size": 220.0}, "from_that_mean": {"r²SCAN": {"sign": "as of electrons", "Hall_density_1e22_per_cm3": 10.2, "Hall_density_per_atom": 3.67, "Hall_mobility_for_each_nm_of_path_cm2_V_s": 0.425}, "PBEsol": {"sign": "as of electrons", "Hall_density_1e22_per_cm3": 8.51, "Hall_density_per_atom": 3.06, "Hall_mobility_for_each_nm_of_path_cm2_V_s": 0.499}, "LAK": {"sign": "as of electrons", "Hall_density_1e22_per_cm3": 10.3, "Hall_density_per_atom": 3.72, "Hall_mobility_for_each_nm_of_path_cm2_V_s": 0.425}, "HSE06": {"sign": "as of electrons", "Hall_density_1e22_per_cm3": 9.68, "Hall_density_per_atom": 3.48, "Hall_mobility_for_each_nm_of_path_cm2_V_s": 0.444}, "r²SCAN with spin–orbit coupling": {"sign": "as of electrons", "Hall_density_1e22_per_cm3": 1.98, "Hall_density_per_atom": 0.711, "Hall_mobility_for_each_nm_of_path_cm2_V_s": 1.51}}, "by_band_in_r²SCAN_for_equal_paths": {"about": "The bands near the Fermi level, upwards in energy, but for those with next to no part. Two that a screw axis sticks together on a face of the zone count as one.", "bands": [{"percent_of_the_conductivity": 36.2, "part_of_the_mean_Hall_coefficient_1e-10_m3_C": 4.27}, {"percent_of_the_conductivity": 53.5, "part_of_the_mean_Hall_coefficient_1e-10_m3_C": -2.34}, {"percent_of_the_conductivity": 8.1, "part_of_the_mean_Hall_coefficient_1e-10_m3_C": -1.92}, {"percent_of_the_conductivity": 2.1, "part_of_the_mean_Hall_coefficient_1e-10_m3_C": -0.616}]}, "magnetoresistance": {"about": "The rise of the resistivity in a field, in % and to no finer than 0.001, for equal paths. It depends only on the field times the path. A mean is over fields and currents along x, y and z. These values have no lab check.", "transverse_mean": {"r²SCAN": {"100 T nm": 3.6, "1000 T nm": 81.0}, "PBEsol": {"100 T nm": 3.3, "1000 T nm": 80.0}, "LAK": {"100 T nm": 3.6, "1000 T nm": 82.0}, "HSE06": {"100 T nm": 3.5, "1000 T nm": 81.0}, "r²SCAN with spin–orbit coupling": {"100 T nm": 1.4, "1000 T nm": 50.0}}, "longitudinal_mean": {"r²SCAN": {"100 T nm": 2.4, "1000 T nm": 46.0}, "PBEsol": {"100 T nm": 2.2, "1000 T nm": 45.0}, "LAK": {"100 T nm": 2.5, "1000 T nm": 46.0}, "HSE06": {"100 T nm": 2.4, "1000 T nm": 46.0}, "r²SCAN with spin–orbit coupling": {"100 T nm": 1.4, "1000 T nm": 47.0}}}, "Fermi_surface": {"r²SCAN": {"rho_lambda_1e-16_ohm_m2": 14.4, "mean_speed_1e5_m_s": 12.5, "ballistic_conductance_1e15_S_m2": {"(001)": 0.517, "(110)": 0.525, "(111)": 0.47}}, "PBEsol": {"rho_lambda_1e-16_ohm_m2": 14.7, "mean_speed_1e5_m_s": 11.6, "ballistic_conductance_1e15_S_m2": {"(001)": 0.509, "(110)": 0.514, "(111)": 0.462}}, "LAK": {"rho_lambda_1e-16_ohm_m2": 14.2, "mean_speed_1e5_m_s": 12.9, "ballistic_conductance_1e15_S_m2": {"(001)": 0.525, "(110)": 0.533, "(111)": 0.476}}, "HSE06": {"rho_lambda_1e-16_ohm_m2": 14.5, "mean_speed_1e5_m_s": 13.4, "ballistic_conductance_1e15_S_m2": {"(001)": 0.514, "(110)": 0.521, "(111)": 0.467}}, "r²SCAN with spin–orbit coupling": {"rho_lambda_1e-16_ohm_m2": 20.9, "mean_speed_1e5_m_s": 9.35, "ballistic_conductance_1e15_S_m2": {"(001)": 0.355, "(110)": 0.36, "(111)": 0.337}}}, "at_0_K": {"Hall_coefficient_1e-10_m3_C": {"r²SCAN": {"equal_mean_free_paths": -0.607, "equal_relaxation_times": -0.848}}, "largest_change_of_a_component_with_finer_meshes_and_sheets_in_r²SCAN": {"equal_mean_free_paths": {"1e-10_m3_C": 0.001, "percent_of_the_largest_component": 0.2}, "equal_relaxation_times": {"1e-10_m3_C": 0.004, "percent_of_the_largest_component": 0.5}}}, "copper_calculated_likewise": {"Hall_coefficient_at_295_K_1e-10_m3_C": {"with_the_phonons'_scattering": {"r²SCAN": -0.399, "PBEsol": -0.389, "RPBE": -0.477}, "equal_mean_free_paths": {"r²SCAN": -0.357, "PBEsol": -0.358, "LAK": -0.35, "HSE06": -0.375}, "equal_relaxation_times": {"r²SCAN": -0.452, "PBEsol": -0.453, "LAK": -0.444, "HSE06": -0.472}}, "transverse_magnetoresistance_at_100_T_nm_percent": {"r²SCAN": 0.027, "PBEsol": 0.027, "LAK": 0.027, "HSE06": 0.028}}, "structure_in_r²SCAN": {"conventional_cell": {"lengths_A": [9.5192, 9.5192, 9.5192], "angles_deg": [90.0, 90.0, 90.0]}, "primitive_vectors_A": [[0.0, 4.7596, 4.7596], [4.7596, 0.0, 4.7596], [4.7596, 4.7596, 0.0]], "fractional_sites": [["K", 0.75, 0.75, 0.75], ["K", 0.5, 0.5, 0.5], ["Bi", 0.125, 0.125, 0.125], ["Bi", 0.125, 0.125, 0.625], ["Bi", 0.125, 0.625, 0.125], ["Bi", 0.625, 0.125, 0.125]]}, "notes_on_the_results": {"doubts": ["In HSE06 the program warned of a possible lower state, with a gap or unpaired spins, though true metals can get that warning too. None was searched for.", "In r²SCAN its bands' parts of the mean Hall coefficient for equal paths nearly cancel, so unequal scattering could change even its sign."]}, "run_times": ["r²SCAN relaxation of the crystal, with a search for lower electronic states, in our DFT code (6 atoms): 52 s on 32 vCPUs (Intel Xeon).", "r²SCAN Fermi sheets at 295 K, with their orbits in a magnetic field, in our DFT code, in which at least one calculation stopped for want of memory: 63 s on 16 vCPUs (Intel Xeon).", "r²SCAN Fermi sheets at 295 K, with their orbits in a magnetic field, in our DFT code (6 atoms): 67 s on 16 vCPUs (Intel Xeon).", "r²SCAN Fermi sheets at 0 K, with their orbits in a magnetic field, in our DFT code, 2 runs (6 atoms): 40 to 51 s each on 16 vCPUs (Intel Xeon).", "PBEsol Fermi sheets at 295 K, with their orbits in a magnetic field, in our DFT code, in which at least one calculation stopped for want of memory: 57 s on 16 vCPUs (Intel Xeon).", "PBEsol Fermi sheets at 295 K, with their orbits in a magnetic field, in our DFT code (6 atoms): 35 s on 16 vCPUs (Intel Xeon).", "LAK Fermi sheets at 295 K, with their orbits in a magnetic field, in our DFT code, in which at least one calculation stopped for want of memory: 100 s on 16 vCPUs (Intel Xeon).", "LAK Fermi sheets at 295 K, with their orbits in a magnetic field, in our DFT code (6 atoms): 24 s on 16 vCPUs (AMD EPYC).", "HSE06 Fermi sheets at 295 K, with their orbits in a magnetic field, in our DFT code, in which at least one calculation stopped for want of memory: 78 s on 16 vCPUs (Intel Xeon).", "HSE06 Fermi sheets at 295 K, with their orbits in a magnetic field, in our DFT code (6 atoms): 42 s on 16 vCPUs (Intel Xeon).", "r²SCAN with spin–orbit coupling Fermi sheets at 295 K, with their orbits in a magnetic field, in our DFT code, in which at least one calculation stopped for want of memory: 44 s on 16 vCPUs (Intel Xeon).", "r²SCAN with spin–orbit coupling Fermi sheets at 295 K, with their orbits in a magnetic field, in our DFT code (6 atoms): 27 s on 16 vCPUs (AMD EPYC).", "r²SCAN Fermi sheets at 295 K, for the sum over their triangles, in our DFT code (6 atoms): 25 s on 16 vCPUs (AMD EPYC).", "PBEsol Fermi sheets at 295 K, for the sum over their triangles, in our DFT code (6 atoms): 85 s on 16 vCPUs (Intel Xeon).", "LAK Fermi sheets at 295 K, for the sum over their triangles, in our DFT code (6 atoms): 17 s on 16 vCPUs (AMD EPYC).", "HSE06 Fermi sheets at 295 K, for the sum over their triangles, in our DFT code (6 atoms): 92 s on 16 vCPUs (Intel Xeon).", "r²SCAN with spin–orbit coupling Fermi sheets at 295 K, for the sum over their triangles, in our DFT code (6 atoms): 70 s on 16 vCPUs (AMD EPYC)."]}